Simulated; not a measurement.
{"formula": "Cs2Mg2Po3", "space_group": "C2/m", "property": "Bader charges", "method": {"name": "r²SCAN+rVV10, with Bader's analysis of the density", "program": "our DFT code", "known_error": "In our tests on over 100 crystals, our DFT code's and VASP's mean charges of an element differed by 0.01 e in the median, and by about 0.3 e at most, in perchlorates, where our DFT code's match a calculation with all the electrons."}, "notes": ["A Bader charge is not an oxidation state: in a salt it's usually smaller, and in an alloy it also counts how the atoms share the space.", "Our own script averages the atoms' charges, and gives any maximum of the density on a bond between two like atoms of a non-metal or metalloid to those atoms.", "The values leave out spin–orbit coupling.", "The remaining notes are on the crystal's structure and ground state.", "Nearly all the compounds of Po from which the hull is built are copies of like elements' compounds, so a missing competing phase is likelier than usual.", "Without spin–orbit coupling, the gap in r²SCAN+rVV10 of a compound of Pb, Bi or Po can be far wider than the real one, as it is in PbTe and Bi₂Te₃.", "With spin–orbit coupling a gap in r²SCAN+rVV10 is usually too narrow, so it needn't be nearer the real one than the gap without."], "structure": {"cell": {"a": 15.635, "b": 4.768, "c": 9.59, "beta": 123.39}, "sites": [["Cs", "4i", 0.4345, 0, 0.6515], ["Mg", "4i", 0.1965, 0, 0.0666], ["Po", "2a", 0, 0, 0], ["Po", "4i", 0.1851, 0, 0.7503]], "relaxed_in": "r²SCAN+rVV10", "starting_structure": "a guess, made by putting other elements into another crystal's structure, with its cell estimated from like compounds, by learned potentials and a fit to DFT's volumes"}, "values": {"mean_charges_e": {"Cs": 0.76, "Mg": 1.57, "Po": -1.55}, "mean_basin_volumes_Å3": {"Cs": 42.3, "Mg": 8.1, "Po": 64.3}}, "ground_state": {"method": "r²SCAN+rVV10", "program": "our DFT code", "energy_above_hull_meV_per_atom": 45, "magnetic_order": "none"}, "run_times": {"this_property": ["Our DFT code, r²SCAN+rVV10 single point with Bader charges (7 atoms, 135 k-points): 19 s on 4 vCPUs (AMD EPYC)."]}}